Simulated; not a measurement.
{"material": "ZrO2 with Sn on 6.25% of the cation sites, as a (111) film at +2% biaxial strain", "series": ["ZrO2 with 2 X on cation sites, in a cell of 32 formula units, as a (111) film at +2% strain: the element X changes", "Fluorite oxides with 2 Sn on cation sites, in a cell of 32 formula units, as a (111) film at +2% strain: the host changes", "ZrO2 with 2 Sn on cation sites, in a cell of 32 formula units, as a (111) film: the strain changes"], "method": "Plane-wave PAW DFT in our DFT code, with static nuclei, in a neutral periodic cell of 32 formula units, Zr30Sn2O64. Structures were searched with the learned potential PET-MAD, which also proposed the steps, and relaxed on r²SCAN+rVV10's forces at the k-point (¼, ¼, ¼). Values in r²SCAN, PBEsol and LDA are each relaxed again in that functional, on its own lattice, and HSE06's are single points on the r²SCAN+rVV10 structures. Energies, gaps and charges are taken on four k-points that include Γ, after a search for lower electronic states, which also tries spin in the main method, and in the others if the gap is narrow. A gap is between the last filled and the first empty level there, a defect's included. The smooth cutoff is centred at 570 eV, or 510 eV in HSE06. The film is a bulk cell with no surfaces, whose plane is held at this strain from the same composition's stress-free polar phase (positive is tensile). It can stretch and shear out of that plane. The polar phase's long axis is a, its polar and spacer layers alternate along b, and its polar axis is c. Space groups are those of the pure oxides. Each phase was tested for a plateau by relaxing its atoms further, towards 0.001 eV/Å, and then its cell if they moved, and any fall of over 0.5 meV per formula unit was kept. The cations are in one fixed quasi-random arrangement. Coordinations are Hoppe's effective ones, with their weighted bond lengths. The search for the tetragonal phase leans against forms in which Hf and Zr lose their eighth bond, and of two searches for a sevenfold phase, one that keeps it whole is preferred to one that half collapses. Each rival phase is clamped to the same plane, in the lowest of the orientations that fit it best. The polar phase has the film's named orientation, and is listed again in its own lowest one, which is the fair match for its rivals. Lattices are in the first one's axes. The orientations that are tried follow the pure phase's shape and symmetry, so with dopants or vacancies an untried one can lie lower. The other methods keep the main one's orientations, which needn't be their lowest, as the functionals differ in how far they favour a denser one. A phase that wasn't found may last in an orientation that fits less well. Two cells' levels are lined up by the mean electrostatic potential at their O atoms. There is no vibrational, surface or interface energy.", "known_errors": ["The checks against measurements give mean differences, for r²SCAN+rVV10 unless another method is named. Our marks were set beforehand. A value's is in brackets, and changes between compositions or stresses have to be within 50% of their size, with 80% going the right way.", "The polar phase's lattice constants, against measured ones of HfO2 with Ce, Y or Zr and of ZrO2: 0.6% off on 16 values (mark 1%). This met our marks.", "The HSE06 gap, against a film of Hf0.5Zr0.5O2: 6% too high on 1 value (mark 10%). This met our marks.", "The tetragonal phase's energy over the monoclinic's at 0 K, against the heats of that change in hot HfO2 and ZrO2: 28% too high on 2 values (mark 30%); the change is 98% off. This missed our marks.", "Whether the dopants with which one lab found a high remanent polarisation (Y, La, Sr, Ba, Nd, Sm and Er) favour polar over monoclinic HfO2, at 6.25%, more than those with a low one (Al, Ga, In, Mg, Co and Ni): 42 of 42 pairs go the right way. This met our marks. The order within either group wasn't tested.", "Which way HfO2's phases move with more Y, Sr, Ba, Mg or Ce, against experiment: 5 of 6 go the right way. This met our marks. The wrong one is Mg's.", "Other dopants weren't checked, nor the effects of vacancies or strain.", "VASP's r²SCAN+rVV10 differs by 6% on 23 energies (of 36 meV per formula unit on average).", "In undoped crystals, on 33 energies (of 47 meV per formula unit on average), the differences from the RPA are 6% for r²SCAN+rVV10, 33% for r²SCAN, 13% for PBEsol, 35% for LDA and 50% for HSE06.", "A doped cell's stress-free phases are searched twice, the second time harder. So a lower form may remain.", "Another quasi-random arrangement of the dopants changed 84 energies between phases by 24% on average, and 28 meV per formula unit at most."], "doubts": ["Some of these results are doubtful; see the notes after them."], "energy_over_the_polar_phase_meV_per_formula_unit": {"monoclinic (P2₁/c)": {"r²SCAN+rVV10": -5.7, "r²SCAN": -7.8, "PBEsol": -13.3, "LDA": -9.0, "methods_agree_on_the_sign": "yes"}, "antipolar orthorhombic (Pbca)": {"r²SCAN+rVV10": 7.1, "r²SCAN": 16.2, "PBEsol": 7.3, "LDA": 1.9, "HSE06": 21.1, "methods_agree_on_the_sign": "too close to tell"}, "tetragonal (P4₂/nmc)": {"r²SCAN+rVV10": 12.0, "r²SCAN": 12.5, "PBEsol": 11.5, "LDA": 5.0, "HSE06": 13.4, "methods_agree_on_the_sign": "yes"}, "best-oriented polar": {"r²SCAN+rVV10": 0.0, "r²SCAN": 0.0, "PBEsol": 0.0, "LDA": 0.0, "HSE06": 0.0, "methods_agree_on_the_sign": "too close to tell"}}, "lowest_of_these": {"r²SCAN+rVV10": "monoclinic", "r²SCAN": "monoclinic", "PBEsol": "monoclinic", "LDA": "monoclinic", "HSE06": "monoclinic"}, "changes": {"from": "ZrO2 with Sn on 6.25% of the cation sites, as a (111) film at 0% biaxial strain", "the monoclinic (P2₁/c) phase's energy over that of the polar phase in the film's named orientation, in meV per formula unit": {"methods_agree_on_the_sign": "yes", "note": "In the other case a cell that this rests on has partly collapsed towards another phase or variant."}, "the antipolar orthorhombic (Pbca) phase's energy over that of the polar phase in the film's named orientation, in meV per formula unit": {"r²SCAN+rVV10": 18.6, "r²SCAN": 22.0, "PBEsol": 16.3, "LDA": 13.8, "HSE06": 23.7, "methods_agree_on_the_sign": "yes"}, "the tetragonal (P4₂/nmc) phase's energy over that of the polar phase in the film's named orientation, in meV per formula unit": {"r²SCAN+rVV10": -14.1, "r²SCAN": -15.8, "PBEsol": -13.2, "LDA": -6.6, "HSE06": -15.4, "methods_agree_on_the_sign": "yes"}, "the best-oriented polar phase's energy over that of the polar phase in the film's named orientation, in meV per formula unit": {"r²SCAN+rVV10": 0.0, "r²SCAN": 0.0, "PBEsol": 0.0, "LDA": 0.0, "HSE06": 0.0, "methods_agree_on_the_sign": "too close to tell"}, "the polar phase's gap, in eV": {"r²SCAN+rVV10": 0.05, "r²SCAN": 0.09, "PBEsol": 0.04, "LDA": -0.02, "HSE06": 0.06, "methods_agree_on_the_sign": "too close to tell"}, "the polar phase's last filled and first empty levels, in eV": {"HSE06": [-0.01, 0.04]}}, "phases": {"polar orthorhombic (Pca2₁)": {"search": "PET-MAD relaxed 17 starts, of which 17 kept this phase, and r²SCAN+rVV10 refined 1.", "r²SCAN+rVV10": {"a_b_c_A": [5.338, 5.092, 5.113], "angles_deg": [91.6, 91.3, 91.2], "volume_per_cation_site_A3": 34.71, "by_element": {"Sn": {"coordination": 5.9, "bond_A": 2.09, "bader_charge_e": 2.58}, "Zr": {"coordination": 6.5, "bond_A": 2.149, "bader_charge_e": 2.69}, "O": {"coordination": 3.3, "bond_A": 2.146, "bader_charge_e": -1.34}}, "mean_anion_shifts_from_fluorite_A": {"tetragonal_along_a": 0.38, "polar_along_c": 0.242, "antipolar_along_c": 0.258}, "mean_stress_in_the_plane_GPa": 5.3, "rms_shift_from_the_pure_phase_A": 0.1}, "r²SCAN": {"a_b_c_A": [5.361, 5.103, 5.126], "angles_deg": [91.6, 91.3, 91.2]}, "PBEsol": {"a_b_c_A": [5.322, 5.084, 5.101], "angles_deg": [91.6, 91.3, 91.2]}, "LDA": {"a_b_c_A": [5.27, 5.05, 5.061], "angles_deg": [91.6, 91.4, 91.3]}, "gap_eV": {"r²SCAN+rVV10": 4.26, "r²SCAN": 4.3, "PBEsol": 3.6, "LDA": 3.59, "HSE06": 5.36}}, "monoclinic (P2₁/c)": {"search": "PET-MAD relaxed 19 starts, of which 19 kept this phase, and r²SCAN+rVV10 refined 2.", "r²SCAN+rVV10": {"a_b_c_A": [5.137, 5.334, 4.975], "angles_deg": [90.3, 95.3, 90.8], "volume_per_cation_site_A3": 33.93, "by_element": {"Sn": {"coordination": 6.6, "bond_A": 2.117, "bader_charge_e": 2.6}, "Zr": {"coordination": 6.7, "bond_A": 2.141, "bader_charge_e": 2.68}, "O": {"coordination": 3.4, "bond_A": 2.137, "bader_charge_e": -1.34}}, "mean_stress_in_the_plane_GPa": -1.7}, "r²SCAN": {"a_b_c_A": [5.161, 5.343, 4.988], "angles_deg": [90.4, 95.3, 90.8]}, "PBEsol": {"a_b_c_A": [5.127, 5.328, 4.961], "angles_deg": [90.3, 95.3, 90.7]}, "LDA": {"a_b_c_A": [5.077, 5.293, 4.925], "angles_deg": [90.3, 95.3, 90.7]}, "gap_eV": {"r²SCAN+rVV10": 4.3, "r²SCAN": 4.27, "PBEsol": 3.67, "LDA": 3.72, "HSE06": 5.38}, "last_filled_and_first_empty_levels'_shifts_from_the_polar_phase_eV": {"HSE06": [-0.16, -0.14]}}, "antipolar orthorhombic (Pbca)": {"search": "PET-MAD relaxed 22 starts, of which 22 kept this phase, and r²SCAN+rVV10 refined 3.", "r²SCAN+rVV10": {"a_b_c_A": [5.305, 5.083, 5.121], "angles_deg": [91.6, 91.5, 91.7], "volume_per_cation_site_A3": 34.49, "by_element": {"Sn": {"coordination": 6.8, "bond_A": 2.148, "bader_charge_e": 2.58}, "Zr": {"coordination": 6.8, "bond_A": 2.165, "bader_charge_e": 2.69}, "O": {"coordination": 3.4, "bond_A": 2.162, "bader_charge_e": -1.34}}, "mean_stress_in_the_plane_GPa": 8.2}, "r²SCAN": {"a_b_c_A": [5.318, 5.096, 5.136], "angles_deg": [91.6, 91.7, 91.7]}, "PBEsol": {"a_b_c_A": [5.294, 5.075, 5.11], "angles_deg": [91.6, 91.5, 91.7]}, "LDA": {"a_b_c_A": [5.253, 5.039, 5.069], "angles_deg": [91.6, 91.5, 91.6]}, "gap_eV": {"r²SCAN+rVV10": 3.99, "r²SCAN": 3.96, "PBEsol": 3.38, "LDA": 3.44, "HSE06": 5.07}, "last_filled_and_first_empty_levels'_shifts_from_the_polar_phase_eV": {"HSE06": [-0.04, -0.33]}}, "tetragonal (P4₂/nmc)": {"search": "PET-MAD relaxed 27 starts, of which 27 kept this phase, and r²SCAN+rVV10 refined 4.", "r²SCAN+rVV10": {"a_b_c_A": [5.261, 5.109, 5.113], "angles_deg": [91.4, 92.1, 91.9], "volume_per_cation_site_A3": 34.31, "by_element": {"Sn": {"coordination": 5.8, "bond_A": 2.063, "bader_charge_e": 2.59}, "Zr": {"coordination": 6.3, "bond_A": 2.142, "bader_charge_e": 2.69}, "O": {"coordination": 3.2, "bond_A": 2.138, "bader_charge_e": -1.34}}, "mean_stress_in_the_plane_GPa": 2.6, "rms_shift_from_the_pure_phase_A": 0.18, "share_of_Hf_and_Zr_with_eight_bonds_of_those_that_vacancies_allow": 0.67}, "r²SCAN": {"a_b_c_A": [5.282, 5.123, 5.124], "angles_deg": [91.4, 92.2, 91.9]}, "PBEsol": {"a_b_c_A": [5.239, 5.102, 5.104], "angles_deg": [91.3, 92.2, 92.0]}, "LDA": {"a_b_c_A": [5.185, 5.064, 5.069], "angles_deg": [91.3, 92.3, 92.1]}, "gap_eV": {"r²SCAN+rVV10": 4.62, "r²SCAN": 4.63, "PBEsol": 3.98, "LDA": 3.98, "HSE06": 5.72}, "last_filled_and_first_empty_levels'_shifts_from_the_polar_phase_eV": {"HSE06": [-0.12, 0.25]}}, "best-oriented polar": {"search": "PET-MAD relaxed 22 starts, of which 22 kept this phase, and r²SCAN+rVV10 refined 2.", "r²SCAN+rVV10": {"a_b_c_A": [5.338, 5.092, 5.113], "angles_deg": [91.6, 91.3, 91.2], "volume_per_cation_site_A3": 34.71, "by_element": {"Sn": {"coordination": 5.9, "bond_A": 2.09, "bader_charge_e": 2.58}, "Zr": {"coordination": 6.5, "bond_A": 2.149, "bader_charge_e": 2.69}, "O": {"coordination": 3.3, "bond_A": 2.146, "bader_charge_e": -1.34}}, "mean_stress_in_the_plane_GPa": 5.3}, "r²SCAN": {"a_b_c_A": [5.361, 5.103, 5.126], "angles_deg": [91.6, 91.3, 91.2]}, "PBEsol": {"a_b_c_A": [5.322, 5.084, 5.101], "angles_deg": [91.6, 91.3, 91.2]}, "LDA": {"a_b_c_A": [5.27, 5.05, 5.061], "angles_deg": [91.6, 91.4, 91.3]}, "gap_eV": {"r²SCAN+rVV10": 4.25, "r²SCAN": 4.3, "PBEsol": 3.6, "LDA": 3.59, "HSE06": 5.36}, "last_filled_and_first_empty_levels'_shifts_from_the_polar_phase_eV": {"HSE06": [0.0, 0.0]}}, "non-polar orthorhombic (Pbcn)": {"not_found": "It wasn't found without stress, so it wasn't tried as a film."}}, "r²SCAN+rVV10_structure_of_the_polar_phase": {"cell_A": [[10.674, -0.133, -0.146], [-0.088, 10.182, -0.146], [-0.088, -0.133, 10.224]], "fractional_positions": {"Sn": "0.0261 0.0038 0.0074; 0.2246 0.4990 0.2597", "Zr": "0.0155 0.0100 0.4993; 0.9854 0.2389 0.2494; 0.9830 0.2415 0.7528; 0.0175 0.5107 0.9990; 0.0100 0.5076 0.5038; 0.9852 0.7421 0.2550; 0.9861 0.7458 0.7522; 0.2383 0.0049 0.2512; 0.2337 0.0050 0.7505; 0.2644 0.2469 0.0006; 0.2651 0.2396 0.5015; 0.2323 0.5063 0.7466; 0.2689 0.7391 0.9998; 0.2636 0.7409 0.4973; 0.5129 0.0113 0.9986; 0.5149 0.0091 0.4986; 0.4882 0.2466 0.2524; 0.4847 0.2451 0.7516; 0.5179 0.5120 0.9968; 0.5153 0.5084 0.4974; 0.4891 0.7435 0.2499; 0.4844 0.7427 0.7482; 0.7338 0.0055 0.2453; 0.7324 0.0065 0.7484; 0.7629 0.2436 0.9958; 0.7644 0.2410 0.4970; 0.7365 0.5042 0.2478; 0.7351 0.5080 0.7481; 0.7651 0.7466 0.9990; 0.7627 0.7435 0.4991", "O": "0.1420 0.1373 0.1267; 0.1135 0.1404 0.3757; 0.1396 0.1408 0.6277; 0.1055 0.1366 0.8776; 0.0685 0.4011 0.1733; 0.1795 0.4036 0.4310; 0.0648 0.4059 0.6747; 0.1801 0.4046 0.9211; 0.1497 0.6330 0.1277; 0.1093 0.6357 0.3764; 0.1373 0.6420 0.6259; 0.1129 0.6423 0.8765; 0.0700 0.9005 0.1754; 0.1799 0.9034 0.4231; 0.0667 0.9063 0.6725; 0.1819 0.9042 0.9256; 0.3907 0.1136 0.1262; 0.3643 0.1055 0.3772; 0.3884 0.1076 0.6258; 0.3581 0.1113 0.8765; 0.3195 0.3488 0.1777; 0.4295 0.3409 0.4268; 0.3180 0.3434 0.6766; 0.4299 0.3446 0.9259; 0.4020 0.6211 0.1135; 0.3592 0.6048 0.3647; 0.3871 0.6087 0.6179; 0.3630 0.6074 0.8693; 0.3218 0.8466 0.1744; 0.4290 0.8398 0.4256; 0.3166 0.8424 0.6742; 0.4290 0.8458 0.9199; 0.6414 0.1409 0.1236; 0.6128 0.1390 0.3728; 0.6389 0.1408 0.6236; 0.6064 0.1404 0.8738; 0.5697 0.4054 0.1704; 0.6787 0.4026 0.4208; 0.5667 0.4069 0.6723; 0.6814 0.4065 0.9202; 0.6474 0.6388 0.1241; 0.6116 0.6386 0.3733; 0.6386 0.6404 0.6235; 0.6129 0.6438 0.8731; 0.5687 0.9048 0.1691; 0.6789 0.9042 0.4208; 0.5661 0.9044 0.6704; 0.6802 0.9082 0.9242; 0.8923 0.1043 0.1148; 0.8633 0.1064 0.3699; 0.8885 0.1091 0.6196; 0.8519 0.1203 0.8650; 0.8206 0.3398 0.1753; 0.9293 0.3419 0.4228; 0.8182 0.3459 0.6713; 0.9297 0.3475 0.9246; 0.8942 0.6080 0.1260; 0.8605 0.6072 0.3771; 0.8872 0.6101 0.6264; 0.8631 0.6133 0.8760; 0.8200 0.8420 0.1778; 0.9296 0.8422 0.4273; 0.8178 0.8439 0.6756; 0.9294 0.8511 0.9248"}}, "notes_on_the_results": {"doubts": ["The cell that is listed as tetragonal is so only on average. It has distorted with the cell's own period, and only 67% of the Hf and Zr that could have eight bonds keep them. An undistorted tetragonal phase would lie higher."]}, "run_times": ["one phase's search with PET-MAD, and its r²SCAN+rVV10 relaxations in our DFT code, 10 runs (96 atoms): 123 to 471 s each on 8 vCPUs (AMD EPYC, Intel Xeon).", "tighter r²SCAN+rVV10 relaxations of the phases in our DFT code, 6 runs (96 atoms): 54 to 88 s each on 8 vCPUs (AMD EPYC, AMD EPYC 9755).", "one phase's r²SCAN+rVV10 relaxations in our DFT code as a clamped film, with starts and steps from PET-MAD, 5 runs (96 atoms): 200 to 652 s each on 8 vCPUs (AMD EPYC 9755, Intel Xeon).", "r²SCAN+rVV10 single points in our DFT code, with a search for lower electronic states and Bader charges (96 atoms): 1,705 s on 8 vCPUs (AMD EPYC 9755).", "the phases, bands and saddle relaxed again in r²SCAN, in our DFT code, with steps from PET-MAD (96 atoms): 1,778 s on 8 vCPUs (AMD EPYC 9755).", "tighter r²SCAN relaxations of the phases in our DFT code (96 atoms): 335 s on 8 vCPUs (AMD EPYC 9755).", "r²SCAN single points in our DFT code, with a search for lower electronic states (96 atoms): 864 s on 8 vCPUs (AMD EPYC 9755).", "the phases, bands and saddle relaxed again in PBEsol, in our DFT code, with steps from PET-MAD (96 atoms): 1,016 s on 8 vCPUs (AMD EPYC 9755).", "tighter PBEsol relaxations of the phases in our DFT code (96 atoms): 196 s on 8 vCPUs (AMD EPYC 9755).", "PBEsol single points in our DFT code, with a search for lower electronic states (96 atoms): 223 s on 8 vCPUs (AMD EPYC 9755).", "the phases, bands and saddle relaxed again in LDA, in our DFT code, with steps from PET-MAD (96 atoms): 1,882 s on 8 vCPUs (AMD EPYC 9755).", "tighter LDA relaxations of the phases in our DFT code (96 atoms): 207 s on 8 vCPUs (AMD EPYC 9755).", "LDA single points in our DFT code, with a search for lower electronic states (96 atoms): 143 s on 8 vCPUs (AMD EPYC 9755).", "HSE06 single points in our DFT code, with a search for lower electronic states, 2 runs (96 atoms): 61 to 63 s each on one H100.", "r²SCAN+rVV10 single points in our DFT code, with a search for lower electronic states (96 atoms): 187 s on 8 vCPUs (AMD EPYC 9755)."]}